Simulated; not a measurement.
{"formula": "La5U2S12", "space_group": "C2/m", "property": "relaxed structure and formation energy", "method": {"name": "r²SCAN+rVV10", "program": "dft", "known_error": "On compounds of Pa to Cm in our tests, with or without rVV10, it missed over 50 measured formation enthalpies by 0.07 to 0.08 eV per atom and 147 volumes by 2.2% on average. Its competing phases and elements may have used any of our builds. Put on one zero, their energies agreed within 0.13 meV per atom in nine of ten, but about one magnetic run in fifty ended in another state."}, "notes": ["A learned potential took the relaxation's first steps, and DFT finished it. No distortion of lower symmetry was looked for, except any that an order of spins or orbitals brings, so the crystal may be unstable against one.", "The values with spin–orbit coupling rest on a further run, with no atom moved and the spins started along c. All the others leave it out. With Pa to Cm we haven't tested the coupling's effect on the formation energy against measurement, and it can differ much between functionals and between programs.", "The hull is built from a list of measured and predicted phases of these elements, in the same method. Most of those were relaxed by a learned potential and then loosely by DFT, which in a few left the potential's cell as it was.", "In our tests the cohesive energies of Th to Cm missed by up to 1 eV per atom.", "A label such as La1 counts that element's sites, in the structure's order.", "Our list of phases has no other structure of this formula, so none was compared.", "A partly filled 5f shell has several states in r²SCAN, and a calculation can end in one that is up to 0.1 eV per atom above the lowest, with another gap and another ranking of the magnetic orders.", "The moments on uranium are the spins alone, without the orbital moment, which opposes the spin and is usually as large or larger. The real moments on uranium, and their order, may be quite different, or they may vanish.", "Uranium has no stable isotope, so this crystal is radioactive.", "r²SCAN+rVV10 can give a metal moments that are too large, or that the real one lacks, and can choose the wrong order."], "caution": "Some of these results are doubtful; see the notes after them.", "structure": {"cell": {"a": 15.759, "b": 7.61, "c": 9.148, "beta": 107.49}, "sites": [["La", "2a", 0, 0, 0], ["La", "4i", 0.295, 0, 0.1363], ["La", "4i", 0.3096, 0, 0.6741], ["U", "4h", 0, 0.251, 0.5], ["S", "4i", 0.0026, 0, 0.3084], ["S", "4i", 0.4979, 0, 0.2916], ["S", "8j", 0.1493, 0.2518, 0.0675], ["S", "8j", 0.1722, 0.2688, 0.5882]], "relaxed_in": "r²SCAN+rVV10", "before_relaxation": {"source": "a calculated one from the Open Quantum Materials Database", "space_group": "C2/m", "cell": {"a": 15.778, "b": 7.563, "c": 9.227, "beta": 107.52}, "sites": [["La", "2a", 0, 0, 0], ["La", "4i", 0.296, 0, 0.137], ["La", "4i", 0.3101, 0, 0.6745], ["U", "4h", 0, 0.2507, 0.5], ["S", "4i", 0.0018, 0, 0.3067], ["S", "4i", 0.4981, 0, 0.2931], ["S", "8j", 0.1505, 0.2517, 0.069], ["S", "8j", 0.1719, 0.2688, 0.5874]]}}, "values": {"formation_energy_eV_per_atom": -2.205, "energy_above_hull_meV_per_atom": 97, "cohesive_energy_eV_per_atom": 5.89, "band_gap_eV": 0.0, "states_at_fermi_level_per_eV_per_atom": 0.08, "unenhanced_sommerfeld_coefficient_mJ_per_K2_per_mol_of_atoms": 0.18, "density_g_per_cm3": 4.94, "volume_Å3_per_atom": 27.54, "magnetic_order": "antiferromagnetic", "kind_of_order_is_decided_in_this_method": false, "net_moment_μB_per_formula_unit": 0.0, "formation_energy_with_spin_orbit_eV_per_atom": -2.213, "band_gap_with_spin_orbit_eV": 0.0, "states_at_fermi_level_with_spin_orbit_per_eV_per_atom": 0.11, "dimensions_of_bonding": 3, "is_polar": false, "nearest_neighbours_Å": {"U–S": 2.59, "La–S": 2.81}, "neighbours": {"La1": "6 S (2 at 2.81 and 4 at 2.95 Å) [LaS₆ octahedron, angles 81 to 99°]", "La2 and La3": "7 S at 2.91 to 3.08 Å", "U": "6 S (2 at 2.59, 2 at 2.60 and 2 at 2.68 Å) [US₆ octahedron, angles 85 to 93°]", "S1": "2 U at 2.60 Å and 1 La at 2.81 Å", "S2": "2 U at 2.68 Å (90° apart) and 2 La at 2.95 and 3.08 Å", "S3": "4 La at 2.91 to 2.97 Å", "S4": "1 U at 2.59 Å and 3 La (1 at 2.91, 1 at 2.99 and 1 at 3.06 Å)"}, "shortest_distances_of_other_pairs_Å": {"U–U": 3.79}, "lowest_mixture_of_other_formulas": [{"formula": "La2US5", "space_group": "Pnma", "share_of_atoms": 0.842, "formation_energy_eV_per_atom": -2.323, "structure_is_from": "the Materials Project"}, {"formula": "LaS2", "space_group": "Pnma", "share_of_atoms": 0.158, "formation_energy_eV_per_atom": -2.184, "structure_is_from": "the Materials Project"}], "energy_above_that_mixture_meV_per_atom": 97}, "notes_on_the_results": {"notes": ["The states at the Fermi level are averaged over about 0.1 eV. Its bands overlap so little that this average may be what gives it most of them, so they and the Sommerfeld coefficient are only rough.", "Through its 6 S, La1 shares edges with 2 La, and corners with 8 La (La–S–La 124 to 130°) and 4 U. Through its 7 S, La2 shares edges with 7 La and 2 U, and corners with 3 La. Through its 7 S, La3 shares edges with 6 La and 2 U, and corners with 3 La and 2 U. Through its 6 S, U shares edges with 4 La and 2 U, and corners with 4 La.", "The formation energy is relative to double hcp La, α-U and orthorhombic S₈.", "The magnetic order is undecided, since the lowest states are too close to rank with confidence.", "Any gap is under 0.05 eV, as the valence and conduction bands touch or nearly do. They are at most 0.03 eV apart. r²SCAN puts the filled 5f levels of uranium too high and the empty ones too low, which can close a gap.", "With spin–orbit coupling any gap is at most 0.03 eV.", "Its bands, in r²SCAN+rVV10, touch or overlap only slightly, and that functional can close a real gap."]}, "run_times": {"relaxation_and_ground_state": ["The learned potential PET-OMat, first guess at the structure, which DFT may not use (19 atoms): 12 s on 4 vCPUs (AMD EPYC).", "r²SCAN+rVV10 single point, 18 runs: from 20 s (19 atoms, 96 k-points, light settings) to 2.1 min (38 atoms, 100 k-points, spin-polarised) on 16 vCPUs, summing to 15 min.", "r²SCAN+rVV10 relaxation, 2 runs (19 atoms, spin-polarised): 4.0 min (96 k-points, 4 steps) and 7.0 min (48 k-points, 7 steps) on 16 vCPUs (Intel Xeon).", "r²SCAN+rVV10 single point with band energies, 2 runs (38 atoms, 100 k-points, spin-polarised): 2.6 min (bands at 20 k-points) and 4.2 min (bands at 98 k-points) on 16 vCPUs (Intel Xeon).", "r²SCAN+rVV10 single point with density of states (38 atoms, 24 k-points, 192-point k-mesh for the density of states, spin-polarised): 7.6 min on 16 vCPUs (Intel Xeon).", "r²SCAN+rVV10+SOC single point with density of states (38 atoms, 24 k-points, 192-point k-mesh for the density of states): 70 min on 16 vCPUs (Intel Xeon).", "r²SCAN+rVV10+SOC single point with band energies (38 atoms, 24 k-points, bands at 12 k-points): 4.3 min on 16 vCPUs (Intel Xeon).", "Together these used 31 vCPU-hours."]}}